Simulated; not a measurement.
{"formula": "Hf3Co2Ir", "space_group": "P4/mmm", "property": "orbital make-up of the electronic states", "method": {"name": "r²SCAN, with Löwdin's projections of the states", "program": "our DFT code", "known_error": "In our tests on 61 crystals, our DFT code and VASP agreed within 0.05 eV on a centre and 1 point on a share nine times in ten, but another choice of orbitals often changes a share by 10 to 60% of itself, and typically moves a centre by 0.1 eV, or by 0.3 for an early metal's d and 0.7 for a metal's p."}, "notes": ["Our DFT code projects the states on free atoms' orbitals, made orthogonal by Löwdin's method, and our own script averages over energy, so counts and shares are approximate.", "A shell's centre is the mean energy of the middle 80% of its filled states, over all its element's atoms, and its marks are the means around their 10% and 90% points. Its count includes its share of the bonds, so a formally empty shell has one too.", "Energies are from the Fermi level, and states are counted down to −12 eV, or −17 for Hf 5d. A shell may have gaps between its marks, so its centre is a mean and needn't be a level. Weight in a distant band can pull a mark far out, and the centre too.", "Densities of states are of both spins, and are converged to about 5%, except beside narrow peaks and in dips. Those at the Fermi level are averaged over about 0.1 eV, so beside a steep edge they take in its tail.", "The rest of the states lies in shells that aren't named, such as most elements' outer s, or in no orbital, as between the atoms. Most metals' empty p shells aren't projected on, so their neighbours' counts and shares take in part of that weight.", "These states are calculated without spin–orbit coupling, which would split Hf 5d and Ir 5d.", "The remaining notes are on the crystal's structure and ground state.", "r²SCAN puts the magnetic metals Cr, Fe and Co too low in energy beside many of their compounds, so one that has been made can seem unstable, most of all where that element is among its competing phases.", "r²SCAN can give a metal moments that are too large, or that the real one lacks, and can choose the wrong order."], "values": {"filled_shells": {"Hf 5d": {"electrons_per_atom": 3.1, "centre_eV": -2.95, "lower_mark_eV": -5.2, "upper_mark_eV": -0.8}, "Co 3d": {"electrons_per_atom": 7.7, "centre_eV": -2.63, "lower_mark_eV": -4.1, "upper_mark_eV": -1.5}, "Ir 5d": {"electrons_per_atom": 7.9, "centre_eV": -3.8, "lower_mark_eV": -5.4, "upper_mark_eV": -1.9}}, "states_at_the_fermi_level_per_eV_per_atom": 0.52, "mean_states_per_eV_per_atom_in_ranges_from_the_fermi_level": {"−1.5 to 0 eV": 0.5, "−0.3 to 0 eV": 0.42, "0 to 0.3 eV": 0.63, "0 to 1.5 eV": 0.89}, "shares_at_the_fermi_level_percent": {"Hf 5d": 54, "Ir 5d": 18, "Co 3d": 11, "the rest": 16}, "states_at_the_fermi_level_per_eV_per_atom_of_its_element": {"Hf 5d": 0.57, "Co 3d": 0.18, "Ir 5d": 0.58}}, "structure": {"cell": {"a": 3.217, "c": 9.553}, "sites": [["Hf", "1a", 0, 0, 0], ["Hf", "2g", 0, 0, 0.3272], ["Co", "2h", 0.5, 0.5, 0.1666], ["Ir", "1d", 0.5, 0.5, 0.5]], "relaxed_in": "r²SCAN", "starting_structure": "a calculated one from the Alexandria database"}, "ground_state": {"method": "r²SCAN", "program": "our DFT code", "energy_above_hull_meV_per_atom": 22, "magnetic_order": "ferromagnetic"}, "notes_on_the_results": {"notes": ["Within 1.5 eV of the Fermi level the density of states, per eV and atom and averaged over about 0.1 eV, is highest (1.48) at the upper end of that range. Within 1.5 eV of the Fermi level it is lowest (0.37) at −0.30 eV."]}, "run_times": {"this_property": ["Our DFT code, r²SCAN single point with density of states, 2 runs (6 atoms, 2,800-point k-mesh for the density of states, spin-polarised): 31 s (1,734 k-points) and 58 s (484 k-points) on 16 vCPUs."]}}